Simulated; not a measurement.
{"formula": "C14H13IN2O5", "space_group": "Cc", "property": "effective masses", "method": {"name": "r²SCAN+rVV10 without spin–orbit coupling or phonons, as the bare bands' conductivity masses, averaged over each edge's carriers at 300 K", "program": "The DFT code and BoltzTraP2 26.3.1"}, "notes": ["A carrier's mass is the harmonic mean over directions.", "The distance to the next band is the least at one k-point, among the states within 0.1 eV of the edge.", "A density-of-states mass gives the effective density of states at 300 K, and can lie under the conductivity mass where a band isn't parabolic.", "Spin–orbit coupling on its heavy atoms can change the masses markedly.", "Values are capped at 50 mₑ. A heavier mass is only rough, and the interpolation's noise can make it far too light.", "Coordinates of k are in the reciprocal axes of the conventional cell.", "The remaining notes are on the crystal's structure and ground state.", "In a crystal of molecules, the gap in r²SCAN+rVV10 was typically 35 to 45% narrower than by G₀W₀ in our tests."], "values": {"electron_mass_mₑ": 21, "electron_masses_by_direction_mₑ": {"along c": 7.5, "along b": "over 50", "normal to the bc plane": "over 50"}, "electron_density_of_states_mass_mₑ": 12, "effective_density_of_conduction_states_at_300_K_per_cm3": 1.1e+21, "conduction_bottom_at": "zone-boundary point k = (1, 0, 0)", "distance_to_the_next_conduction_band_eV": 0.02, "hole_mass_mₑ": 11, "hole_masses_by_direction_mₑ": {"along c": 5.1, "along b": 12, "normal to the bc plane": "over 50"}, "hole_density_of_states_mass_mₑ": 9.3, "effective_density_of_valence_states_at_300_K_per_cm3": 7.1e+20, "valence_top_at": "zone-boundary point k = (0.5, 0.5, 0)", "distance_to_the_next_valence_band_eV": 0.01}, "structure": {"cell": {"a": 22.626, "b": 9.574, "c": 6.869, "beta": 107.86}, "sites": [["C", "4a", 0, 0.0538, 0], ["C", "4a", 0.0191, 0.174, 0.5138], ["C", "4a", 0.1332, 0.1444, 0.5563], ["C", "4a", 0.1424, 0.2233, 0.3981], ["C", "4a", 0.1674, 0.3604, 0.0767], ["C", "4a", 0.1817, 0.098, 0.7212], ["C", "4a", 0.2032, 0.2508, 0.402], ["C", "4a", 0.242, 0.1306, 0.7249], ["C", "4a", 0.253, 0.2048, 0.5663], ["C", "4a", 0.3131, 0.4424, 0.0226], ["C", "4a", 0.392, 0.1489, 0.3706], ["C", "4a", 0.4063, 0.3807, 0.964], ["C", "4a", 0.4707, 0.4214, 0.9874], ["C", "4a", 0.4771, 0.3004, 0.4836], ["H", "4a", 0.1028, 0.253, 0.2704], ["H", "4a", 0.1398, 0.4412, 0.1203], ["H", "4a", 0.1376, 0.2719, 0.0096], ["H", "4a", 0.1724, 0.038, 0.8419], ["H", "4a", 0.1884, 0.4025, -0.0338], ["H", "4a", 0.2811, 0.0981, 0.8529], ["H", "4a", 0.3001, 0.2276, 0.5692], ["H", "4a", 0.287, 0.4046, 0.8713], ["H", "4a", 0.2927, 0.4623, 0.5584], ["H", "4a", 0.3143, 0.3625, 0.1363], ["H", "4a", 0.3427, 0.1596, 0.2915], ["H", "4a", 0.4, 0.1076, 0.5245], ["H", "4a", 0.4139, 0.0818, 0.2846], ["O", "4a", 0.0109, 0.298, 0.0535], ["O", "4a", 0.2179, 0.3176, 0.249], ["O", "4a", 0.3752, 0.4794, 0.0293], ["O", "4a", 0.3842, 0.2683, 0.8975], ["O", "4a", 0.417, 0.2883, 0.3826], ["N", "4a", 0.0607, 0.0398, 0.0279], ["N", "4a", 0.0715, 0.0984, 0.5373], ["I", "4a", 0.0198, 0.3879, 0.548]], "relaxed_in": "r²SCAN+rVV10", "starting_structure": "a measured one from the Crystallography Open Database"}, "ground_state": {"method": "r²SCAN+rVV10", "program": "dft", "energy_above_hull_meV_per_atom": 311, "magnetic_order": "none"}, "notes_on_the_results": {"notes": ["The conduction band comes within 0.02 eV of its bottom at the zone-boundary point k = (0.5, 0.5, 0) too.", "Electrons, whose edge lies at the zone-boundary point k = (1, 0, 0): 7.55 mₑ along c, 110 along b and 1100 normal to the bc plane, with a harmonic mean of 21.0. Their band comes within 0.02 eV of that edge at the zone-boundary point k = (0.5, 0.5, 0), where the gap counts as direct. Their density-of-states mass, with all bands and valleys, is 12.3 mₑ. At the edge's own wavevector, the next band lies 0.33 eV higher. Among the states within 0.1 eV of the edge, that vertical distance falls to about 0.02 eV.", "Holes, whose edge lies at the zone-boundary point k = (0.5, 0.5, 0): 5.12 mₑ along c, 12.3 along b and 430 normal to the bc plane, with a harmonic mean of 10.8. Their density-of-states mass, with all bands and valleys, is 9.29 mₑ. At the edge's own wavevector, the next band lies 0.03 eV lower. Among the states within 0.1 eV of the edge, that vertical distance falls to about 0.01 eV.", "The remaining notes are on the crystal's structure and ground state.", "Its volume ends 8% smaller than in the measured structure from which it began. The calculation leaves out thermal and zero-point expansion."], "on_the_method": {"known_error": "We have no test on crystals of molecules or on bands as narrow as its electrons' and holes', whose masses depend strongly on the functional, and whose real carriers often hop as small polarons."}}, "run_times": {"this_property": ["r²SCAN+rVV10 single point with band energies, 6 runs (70 atoms, 16 k-points): from 18 s (bands at 1 k-point) to 7.6 min (bands at 320 k-points) on 16 vCPUs, summing to 19 min.", "BoltzTraP2, band interpolation and Boltzmann transport (70 atoms, 6 bands, 433 irreducible k-points): 3 s on 4 vCPUs (Intel Xeon).", "Together these used 5.1 vCPU-hours."]}}